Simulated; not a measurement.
{"formula": "Al2CS", "space_group": "I-42d", "property": "point defect", "of": {"defect": "Co on Al's site"}, "method": {"name": "r²SCAN supercell at one k-point, searched from several starting structures in PBEsol, corrected for its size, and set against HSE06's band edges", "program": "VASP 6.6.1, with our DFT code for the band edges and the permittivity, and pydefect 0.10.1 for the correction", "known_error": "Twenty-nine levels of Ti to Cu, nearly all in tetrahedral semiconductors, were 0.2 eV from measured ones on average, but both in gaps of over 3.5 eV were 0.8 too high; formation energies were 0.5 eV off for Schottky and Frenkel pairs, nearly all in halides, and a like calculation of neutral oxygen vacancies was 0.8 eV off."}, "notes": ["Charges from +4 to −2 were calculated, in a supercell of 64 atoms whose images lie 10.0 Å apart. There, at one mean-value k-point, away from Γ, VASP relaxed 34 defect structures with PBEsol, and then, with r²SCAN, the best at each charge that the defect held. A relaxation stops, often at its first step in the second functional, once it is predicted to gain under 4 meV more in the first or 8 meV in the second, and that gain is counted. One that runs out of steps may have up to 50 meV left. The size correction (after Kumagai and Oba) uses a static permittivity of 8.9 to 10.4 by axis.", "Aligned by the mean electrostatic potential, HSE06's valence-band top lies 0.47 eV below r²SCAN's, and its conduction-band bottom 0.01 eV below r²SCAN's, whose gap is 2.07 eV with the supercell's settings. Unless it is said below, a deep level stays put while those edges move, so its depth changes by that edge's shift.", "The remaining notes are on the crystal's structure and ground state.", "The gap in r²SCAN is typically 20 to 30% too narrow, by our tests."], "caution": "Some of these results are doubtful; see the notes after them.", "values": {"host_band_gap_eV": 2.52, "stable_charges": [2, 1, 0, -1], "transition_levels": [{"charges": "+2/+1", "above_valence_band_eV": 0.23, "below_conduction_band_eV": 2.29}, {"charges": "+1/0", "above_valence_band_eV": 0.76, "below_conduction_band_eV": 1.76}, {"charges": "0/-1", "above_valence_band_eV": 1.75, "below_conduction_band_eV": 0.77}], "formation_energy_with_fermi_level_at_valence_band_top_eV": {"+3": 2.4, "+2": 2.08, "+1": 2.31, "0": 3.08, "-1": 4.83, "-2": 8.12}, "formation_energy_with_fermi_level_in_mid_gap_eV": 3.08, "growth_for_these_energies": {"favours_the_defect": "most", "chemical_potentials_from_elements_at_0_K_eV": {"Co": -0.6, "Al": -0.48}, "in_equilibrium_with": ["elemental C", "solid Al₄CS₄ from our own calculations", "solid CoAl from the Materials Project"]}, "unpaired_electrons": {"+2": null, "+1": null, "0": 4, "-1": 3}, "capture_of_a_carrier": {"charge_before": -1, "captures": "hole", "zero_phonon_line_eV": 1.75, "relaxation_energy_eV": 0.31, "mean_phonon_energy_meV": 63, "huang_rhys_factor": 5.0, "classical_barrier_to_nonradiative_capture_eV": 1.66, "emission_peak_if_radiative_eV": 1.44, "emission_width_at_300_K_eV": 0.36}}, "structure": {"cell": {"a": 5.015, "c": 9.68}, "sites": [["Al", "8d", 0.1762, 0.25, 0.125], ["C", "4a", 0, 0, 0], ["S", "4b", 0, 0, 0.5]], "relaxed_in": "r²SCAN", "starting_structure": "a calculated one from the Open Quantum Materials Database"}, "ground_state": {"method": "r²SCAN", "program": "our DFT code", "energy_above_hull_meV_per_atom": 0, "magnetic_order": "none"}, "notes_on_the_results": {"notes": ["At a charge of 0, with four unpaired electrons and 79% of the atoms' spin on one Co, it has 2 C at 1.93 Å and 2 S at 2.40 Å, where Al had 2 C at 1.95 Å and 2 S at 2.38 Å. At a charge of −1, with three unpaired electrons and 90% of the atoms' spin on one Co, it has 2 C at 2.01 Å and 2 S at 2.37 Å, where Al had 2 C at 1.95 Å and 2 S at 2.38 Å. At a charge of +1, with three unpaired electrons and 82% of the atoms' spin on one Co, it has 2 C at 1.88 Å and 2 S at 2.35 Å, where Al had 2 C at 1.95 Å and 2 S at 2.38 Å. At a charge of +2, with two unpaired electrons and 84% of the atoms' spin on one Co, it has 2 C at 1.83 Å and 2 S at 2.29 to 2.32 Å, where Al had 2 C at 1.95 Å and 2 S at 2.38 Å.", "At a charge of −1 the defect can capture a hole from the valence-band top, which frees 1.75 eV. The atoms then move, by 1.0 amu^½ Å in mass-weighted distance, and give 0.31 eV to phonons, so the emission peaks at 1.44 eV. Of that relaxation, 0.12 eV is the correction for the cell's size, mostly for the ions' polarisation beyond it. The motion and its forces are only those within the cell. By the forces that set off that motion, the phonons' mean energy is 63 meV, and so the Huang–Rhys factor is 5.0. That makes the band 0.33 eV wide at half its height in the cold, and 0.36 eV at 300 K. The two states' parabolas cross 1.7 eV up, which is the classical barrier to capture without light. Any error in HSE06's gap passes into these energies. Stiff modes rule the phonons' mean energy, so the Huang–Rhys factor is a lower bound. This isn't the light of a transition within Co's own d or f shells, which wasn't calculated. In our tests in GaN, this method's emission peaks were 0.15 to 0.9 eV too low.", "Where Co has a partly filled d or f shell, its levels are less sure, since r²SCAN misplaces such a shell. The spin isn't settled, since with no unpaired electrons the charge of +2 lies only about 0.06 eV higher than with two; and with one unpaired electron the charge of +1 lies only about 0.06 eV higher than with three. That near the valence-band top, and at so high a charge, (+2/+1) may not lie in the gap at all, given the error of the correction for the cell's size.", "With the Fermi level at the valence-band top, the formation energy is 3.99 eV at a charge of +4. By these runs that charge is never stable, and in a larger cell the defect may not keep it.", "At a charge of +3, where it isn't stable, the last carriers may be the band's own, which only so small a cell holds near the defect. The level (+2/+1) lies inside r²SCAN's own valence band, and would leave the gap if it moved with that edge to HSE06's. An electron that might trap itself beside it wasn't sought. Only the nearest neighbours are listed, so longer bonds may be left out. HSE06 often makes so wide a gap too narrow, by a few tenths of an eV or, in the widest, by over 2 eV, so levels may lie further from one edge or both than is given, and one just inside the true gap may be missed. The edges' error also passes into the formation energies of charged states, and of those with a shallow or localised carrier."]}, "run_times": {"this_property": ["Our DFT code, r²SCAN single point (8 atoms, 75 k-points): 3 s on 4 vCPUs (AMD EPYC 9R45).", "Our DFT code, HSE06 single point with band energies (8 atoms, 75 k-points, bands at 2 k-points): 16 s on 16 vCPUs (Intel Xeon).", "Our DFT code, r²SCAN single point with band energies (8 atoms, 147 k-points, bands at 4 k-points): 3 s on 4 vCPUs (AMD EPYC 9R45).", "Our DFT code, r²SCAN DFPT Γ-point phonons, permittivity and Born charges with their ground state (8 atoms, 128 k-points, further k-points of its own for the field's response): 12 s on 16 vCPUs (Intel Xeon).", "pydefect, finite-size charge corrections, 39 runs: 2 to 4 s each on 4 vCPUs, summing to 1.7 min.", "Its runs, timed or not, include those on the perfect crystal, and any on an element, but not those behind its hull of competing phases."]}}